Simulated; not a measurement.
{"formula": "Ti2CuZn6", "space_group": "Cmmm", "property": "magnetic moments under pressure", "method": {"name": "r²SCAN, from cells of slightly less and more volume with the shape and atoms relaxed, at 0 K", "program": "dft", "known_error": "In our tests of r²SCAN on three strongly magnetic metals, the net moment's fall with pressure was within 12% of the measured one in two of them, but three times too small in YFe₂, and in 29 crystals whose d ln m/d ln V was 1 or more, another meta-GGA found no magnetic order in half, and typically differed by a factor of two in the rest."}, "caution": "The crystal's structure or ground state is in some doubt; see the notes after the results.", "structure": {"cell": {"a": 6.321, "b": 10.399, "c": 3.997}, "sites": [["Ti", "4i", 0, 0.2849, 0], ["Cu", "2c", 0.5, 0, 0.5], ["Zn", "4g", 0.2294, 0, 0], ["Zn", "8q", 0.1952, 0.1401, 0.5]], "relaxed_in": "r²SCAN", "starting_structure": "a calculated one from the Alexandria database"}, "values": {"log_moment_slope_with_log_volume": null, "hydrostatic_bulk_modulus_GPa": null}, "ground_state": {"method": "r²SCAN", "program": "dft", "energy_above_hull_meV_per_atom": 99, "magnetic_order": "antiferromagnetic", "kind_of_order_is_decided_in_this_method": false}, "notes_on_the_results": {"notes": ["The moments end in another state, even with no strain, so the numbers that follow may be far off, and don't count as results. With 2% less and more volume (steps of 0.02 in ln V), and the shape and atoms relaxed, in the same magnetic order, the pressure changes by +2.19 and −2.00 GPa, which is a bulk modulus of 105 GPa. Each 1% of volume changes a by 0.26%, b by 0.39% and c by 0.35%. The integral of the spin density's size, which is 0.14 μB per atom, changes by −30.12% when squeezed and by +18.21% when stretched, so d ln m/d ln V is 12.08.", "The remaining notes are on the crystal's structure and ground state.", "The magnetic order is undecided, since the lowest states are too close to rank with confidence. Only some starts reach its moments, and DFT often gives such a metal moments that the real one lacks, so this one's may not be real."]}, "run_times": {"this_property": ["r²SCAN relaxation in a fixed cell, 8 runs (18 atoms, 384 k-points, spin-polarised): from 46 s (2 steps) to 2.9 min (5 steps) on 16 vCPUs, summing to 14 min."]}}